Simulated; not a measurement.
{"formula": "RbCoScS3", "space_group": "P2_1/m", "property": "relaxed structure and formation energy", "method": {"name": "r²SCAN", "program": "dft", "known_error": "On compounds other than oxides and halides in our tests, it missed measured formation enthalpies by 0.06 eV per atom and volumes by 1.6% on average. Its competing phases and elements may have used any of our builds. Put on one zero, their energies agreed within 0.13 meV per atom in nine of ten, but about one magnetic run in fifty ended in another state."}, "notes": ["A learned potential took the relaxation's first steps, and DFT finished it. No distortion of lower symmetry was looked for, except any that an order of spins or orbitals brings, so the crystal may be unstable against one.", "The hull is built from a list of measured and predicted phases of these elements, in the same method. Most of those were relaxed by a learned potential and then loosely by DFT, which in a few left the potential's cell as it was.", "In our tests the cohesive energies of 22 transition metals missed by 0.4 eV per atom on average, and a compound carries its elements' errors in proportion.", "A label such as S1 counts that element's sites, in the structure's order.", "Our list of phases has no other structure of this formula, so none was compared.", "Its gap is called direct or indirect in the zone of the magnetic cell, which is twice as large as the crystal's primitive cell and folds its bands.", "r²SCAN's large moments can open a gap in a chalcogenide or pnictide of Fe, Co or Ni that is really a metal, as FeSe is, though a real gap may also be over twice as wide.", "r²SCAN can choose the wrong magnetic order, or give one to a crystal that really has none."], "structure": {"cell": {"a": 8.808, "b": 3.807, "c": 9.389, "beta": 111.86}, "sites": [["Rb", "2e", 0.2164, 0.25, 0.2405], ["Co", "2e", 0.0813, 0.25, 0.609], ["Sc", "2e", 0.6677, 0.25, 0.134], ["S", "2e", 0.1288, 0.25, 0.8612], ["S", "2e", 0.5231, 0.25, 0.8466], ["S", "2e", 0.8104, 0.25, 0.4555]], "relaxed_in": "r²SCAN", "before_relaxation": {"source": "a calculated one from the Open Quantum Materials Database", "space_group": "P2_1/m", "cell": {"a": 8.874, "b": 3.735, "c": 9.296, "beta": 112.33}, "sites": [["Rb", "2e", 0.2096, 0.25, 0.2365], ["Co", "2e", 0.0783, 0.25, 0.5952], ["Sc", "2e", 0.6663, 0.25, 0.1381], ["S", "2e", 0.1281, 0.25, 0.8526], ["S", "2e", 0.528, 0.25, 0.844], ["S", "2e", 0.8153, 0.25, 0.4558]]}}, "values": {"formation_energy_eV_per_atom": -1.494, "energy_above_hull_meV_per_atom": 5, "cohesive_energy_eV_per_atom": 4.55, "band_gap_eV": 0.79, "gap_is_direct": false, "least_direct_gap_eV": 0.95, "density_g_per_cm3": 3.25, "volume_Å3_per_atom": 24.35, "magnetic_order": "antiferromagnetic", "kind_of_order_is_decided_in_this_method": true, "net_moment_μB_per_formula_unit": 0.0, "dimensions_of_bonding": 3, "is_polar": false, "nearest_neighbours_Å": {"Co–S": 2.25, "Sc–S": 2.52, "Rb–S": 3.31}, "neighbours": {"Rb": "7 S at 3.31 to 3.51 Å", "Co": "4 S (1 at 2.25, 1 at 2.28 and 2 at 2.31 Å), 2 Co at 2.77 Å and 2 Sc at 3.22 Å [CoS₄ tetrahedron, angles 106 to 114°]", "Sc": "6 S at 2.52 to 2.81 Å and 2 Co at 3.22 Å [ScS₆ octahedron, uneven bonds, angles 86 to 95°]", "S1": "1 Co at 2.25 Å, 2 Sc at 2.60 Å and 3 Rb (1 at 3.35 and 2 at 3.41 Å)", "S2": "3 Sc (1 at 2.52 and 2 at 2.59 Å) and 2 Rb at 3.31 Å", "S3": "3 Co (1 at 2.28 and 2 at 2.31 Å), 1 Sc at 2.81 Å and 2 Rb at 3.51 Å"}, "shortest_distances_of_other_pairs_Å": {"Sc–Sc": 3.63, "Rb–Rb": 3.81, "Rb–Co": 3.91}, "lowest_mixture_of_other_formulas": [{"formula": "RbScS2", "space_group": "R-3m", "share_of_atoms": 0.667, "formation_energy_eV_per_atom": -1.994}, {"formula": "CoS", "space_group": "F-43m", "share_of_atoms": 0.333, "formation_energy_eV_per_atom": -0.51, "structure_is_from": "our own calculations"}], "energy_above_that_mixture_meV_per_atom": 5}, "notes_on_the_results": {"notes": ["Through its 4 S, Co shares edges with 2 Co and 2 Sc, and corners with 2 Co (Co–S–Co 111°) and 1 Sc. Through its 6 S, Sc shares edges with 2 Co and 4 Sc, and a corner with 1 Co. That count leaves out Rb.", "The formation energy is relative to bcc Rb, ferromagnetic fcc Co (lower in r²SCAN than its usual form), hcp Sc (ferromagnetic in r²SCAN, unlike the real metal; the moments lower that metal by about 40 meV per Sc atom) and orthorhombic S₈."]}, "run_times": {"relaxation_and_ground_state": ["The learned potential PET-OMat, first guess at the structure, which DFT may not use (12 atoms): 8 s on 4 vCPUs (Intel Xeon).", "r²SCAN single point, 7 runs (12 atoms): from 14 s (72 k-points, light settings) to 33 s (72 k-points, spin-polarised, light settings) on 4 vCPUs (Intel Xeon), summing to 2.6 min.", "r²SCAN single point, 10 runs (spin-polarised): from 12 s (24 atoms, 36 k-points, light settings) to 35 s (24 atoms, 32 k-points, light settings) on 16 vCPUs (Intel Xeon), summing to 3.6 min.", "r²SCAN relaxation, 5 runs: from 12 s (12 atoms, 72 k-points, 7 steps) to 57 s (12 atoms, 144 k-points, spin-polarised, 9 steps) on 16 vCPUs (Intel Xeon), summing to 2.5 min.", "r²SCAN single point with band energies, 3 runs (24 atoms, 72 k-points, spin-polarised): from 39 s (bands at 30 k-points) to 67 s (bands at 102 k-points) on 16 vCPUs (Intel Xeon), summing to 2.4 min.", "Together these used 2.5 vCPU-hours."]}}